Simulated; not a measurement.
{"formula": "Sc6PtAu5", "space_group": "Immm", "property": "plasma frequency and Fermi velocity", "method": {"name": "r²SCAN", "program": "The DFT code and BoltzTraP2 26.3.1", "known_error": "In our tests on 28 metals, its plasma frequencies missed the measured ones by 13% in the median and were mostly too high, most of all in the magnets Fe and FeSn, at 1.7 and 2.6 times the measured."}, "notes": ["BoltzTraP2 interpolated the bands from 2800 irreducible k-points. The sums over the Fermi surface are at 300 K, without spin–orbit coupling. The plasma frequency is Drude's, unscreened. All electrons are taken to have one mean free path λ, which isn't calculated. Correlations that make electrons heavier are left out."], "values": {"plasma_frequency_eV": 4.96, "rms_fermi_velocity_1e5_m_per_s": 5.55, "resistivity_times_mean_free_path_1e-16_ohm_m2": 11.7, "lowest_plasma_frequency_eV": 4.63, "highest_plasma_frequency_eV": 5.34, "resistivity_times_mean_free_path_along_best_axis_1e-16_ohm_m2": 10.2, "resistivity_times_mean_free_path_along_worst_axis_1e-16_ohm_m2": 13.3}, "structure": {"cell": {"a": 4.763, "b": 6.734, "c": 14.281}, "sites": [["Sc", "4g", 0, 0.2423, 0], ["Sc", "8l", 0, 0.2542, 0.3366], ["Pt", "2b", 0, 0.5, 0.5], ["Au", "2c", 0.5, 0.5, 0], ["Au", "4i", 0, 0, 0.1726], ["Au", "4j", 0.5, 0, 0.335]], "relaxed_in": "r²SCAN", "starting_structure": "a calculated one from the Alexandria database"}, "ground_state": {"method": "r²SCAN", "program": "dft", "energy_above_hull_meV_per_atom": 6, "magnetic_order": "none"}, "notes_on_the_results": {"notes": ["The plasma frequency is 5.34 eV along b, 4.89 along a and 4.63 along c, with a root mean square of 4.96. On their own k-mesh, these sums have 0.58 states per eV and atom at the Fermi level.", "The resistivity times λ is 10.2 × 10⁻¹⁶ Ω m² along b, 12.0 along a and 13.3 along c, with a harmonic mean of 11.7."]}, "run_times": {"this_property": ["r²SCAN single point with band energies, 11 runs (12 atoms, 192 k-points): from 8 s (bands at 65 k-points) to 45 s (bands at 933 k-points) on 16 vCPUs (AMD EPYC), summing to 5.4 min.", "BoltzTraP2, band interpolation and Boltzmann transport, 5 runs (12 atoms, 9 bands): from 6 s (65 irreducible k-points) to 56 s (2,800 irreducible k-points) on 4 vCPUs (AMD EPYC), summing to 87 s.", "Together these used 92 vCPU-minutes."]}}